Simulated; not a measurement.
{"formula": "Pb2OsO5", "space_group": "Immm", "property": "band gap", "method": {"name": "HSE06, without phonons or spin–orbit coupling", "program": "dft", "known_error": "In our tests HSE06 left no gap in two magnets that are measured to have one of about 1 eV or more."}, "notes": ["The calculation keeps the crystal's symmetry, so it could miss a gap that needs orbitals or charges to order, or atoms to pair.", "Spin–orbit coupling, which is left out, can open a gap in a partly filled 4d or 5d shell.", "An atomic sphere holds only a third to three quarters of a 4d or 5d ion's spin.", "The remaining notes are on the crystal's structure and ground state.", "Without a U, r²SCAN can turn an insulating oxide or halide with moments into a metal.", "The magnetic orders were compared without spin–orbit coupling, which is strong on Os, and can change which is lowest.", "r²SCAN can give a metal moments that are too large, or that the real one lacks, and can choose the wrong order."], "values": {"band_gap_eV": 0.0, "sizes_of_the_largest_moments_within_atomic_spheres_μB": {"Os": 0.88}}, "structure": {"cell": {"a": 3.818, "b": 5.825, "c": 10.287}, "sites": [["Pb", "4i", 0, 0, 0.331], ["Os", "2a", 0, 0, 0], ["O", "2b", 0, 0.5, 0.5], ["O", "8l", 0, 0.227, 0.1369]], "relaxed_in": "r²SCAN", "starting_structure": "a guess, made by putting other elements into another crystal's structure, and relaxing or resizing it with learned potentials"}, "ground_state": {"method": "r²SCAN", "program": "dft", "energy_above_hull_meV_per_atom": 0, "band_gap_eV": 0.0, "band_gap_with_spin_orbit_eV": 0.0, "magnetic_order": "antiferromagnetic"}, "run_times": {"this_property": ["HSE06 single point with band energies, 2 runs (16 atoms, 84 k-points, bands at 13 k-points, spin-polarised): 64 to 71 s each on 16 vCPUs (AMD EPYC).", "PBEsol+U single point, 4 runs (16 atoms, 18 k-points, spin-polarised): 6 to 10 s each on 4 vCPUs, summing to 34 s.", "PBEsol+U search for the lowest filling of the orbitals (16 atoms, 18 k-points, spin-polarised, light settings): 58 s on 4 vCPUs (AMD EPYC).", "Together these used 42 vCPU-minutes."]}}